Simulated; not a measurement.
{"material": "In₀.₁₈₇₅Ga₀.₈₁₂₅N/In₀.₁₈₇₅Al₀.₃₇₅Ga₀.₄₃₇₅N on GaN(0001)", "family": "junctions of wurtzite nitrides and oxides", "design": {"substrate": "GaN", "face": "0001", "first": "In0.1875Ga0.8125N", "second": "In0.1875Al0.375Ga0.4375N"}, "junction": "In₀.₁₈₇₅Ga₀.₈₁₂₅N/In₀.₁₈₇₅Al₀.₃₇₅Ga₀.₄₃₇₅N on GaN(0001)", "substrate": "GaN", "face": "0001", "method": "VASP 6.6.1, with our DFT code for larger cells. Each layer is strained to the substrate's lattice and relaxed in r²SCAN+rVV10. Its band edges are HSE06's, plus the shift that spin–orbit coupling gives the valence edge in r²SCAN. In the first layer, the runs without and with the coupling were repeated with a tighter solver, and the shift is from those. A superlattice of the two, relaxed in r²SCAN, lines them up. An alloy's conduction edge is the centre of its lowest unfolded valley. For the first layer, our DFT code then relaxed the small cell and several random ones of 256 atoms in r²SCAN+rVV10, under the same strain, and calculated their levels in HSE06. The random cells' mean edges take the place of the small cell's. They are lined up with that cell by the mean potential at their atoms. The two programs' energies are matched at the small cell's highest filled and lowest empty levels, and our DFT code's unfolded weights are scaled to match VASP's in the small cell. The superlattice, the spin–orbit shift and the structures that are shown are the small cell's.", "check_against_measurements": {"summary": "Against ten measured wurtzite junctions, all with GaN or ZnO as one side, changes in the barrier for holes were worse than predicting none. That comes from ScAlN on GaN, which missed a second-hand value (Jin et al., 2020, as quoted by Lonergan et al., 2026) by 0.79 eV. Our DFT code gives the same barrier within 0.01, and the cause is unchecked. Scandium was left out of these rules after that was seen. The other nine missed by 0.07 on average, where their measured barriers average only 0.11 and none is over 0.25, so they miss the bar too. Of four barriers for electrons, two came out at about half the measured value, and one at over twice it. Larger barriers are unchecked, and the gaps weren't scored.", "properties": {"barrier for electrons": {"bar": "missed, with only four measured junctions against the six needed, which were 0.18 eV off on barriers that average 0.33", "least_change_taken_as_resolved": "0.35 eV"}, "barrier for holes": {"bar": "missed, with an error in a change of 0.25 eV, or 0.09 without one junction with scandium, where predicting no change has 0.17 and the bar is half of that", "least_change_taken_as_resolved": "0.35 eV"}}, "failed": {"barrier for holes, counting one junction with scandium, which was then left out of the family": "an error in a change of 0.25 eV, against a bar of 0.09 and 0.17 for predicting no change"}}, "limits": "The atoms are at rest and the interfaces abrupt. Each layer is taken as coherent and uniform, whether or not it could be grown so. This method's gaps are mostly too small, by up to about 0.3 eV in cubic III–V compounds, 0.5 in cubic II–VI ones and 0.9 in ZnO, so it can close a narrow gap that is really open. On this polar face the layers' polarisation gives them fields. The barriers are the steps at the interfaces, without those. In the first layer, the small cell lines indium up in a chain, which tends to lift and split its top valence levels. That is why the edges are from larger cells. The splitting and the structures that are shown, the superlattice's too, have the chain, and aren't the random alloy's. The random cells' standard errors are only from the scatter between them, and their edges aren't known to have converged with their size. The alloy of the second layer has only its small cell. An alloy's small cell can split its top valence bands without any strain, which lifts its valence edge. The small cell also mixes the valleys, so the conduction edge can lie 0.3 eV or more above the cell's lowest level, and is then uncertain by about 0.1. The line-up is the mean over two cuts of the alloy's cell, of which the first is shown. The check against measurements was made without the larger cells or the tighter solver, so it doesn't test those steps.", "definition": "A barrier is the step in energy that a carrier meets in passing from the first layer into the second, as the mean of the superlattice's two interfaces. For electrons it is the second layer's conduction edge less the first's, and for holes the first layer's valence edge less the second's.", "barriers_eV": {"HSE06": {"electrons": 0.447, "holes": 0.24}, "HSE06 with spin–orbit coupling": {"electrons": 0.447, "holes": 0.237}}, "alignment_as_calculated": "of type I, with both carriers in the first layer, though its smaller barrier is near enough to zero for the method's error to change the type", "fields_along_0001_in_the_superlattices_layers_MV_per_cm": [-1.6, 2.5], "first_layer": {"material": "In0.1875Ga0.8125N", "cell": "one special quasirandom structure of 32 atoms, and 6 random cells of 256 for its edges", "unstrained_a_by_Vegards_law_A": 3.25, "mean_strain_in_plane_percent": -2.09, "strain_along_growth_axis_percent": 1.33, "mean_tensile_stress_in_plane_GPa": -8.6, "mean_bond_lengths_A": {"Ga–N": 1.942, "In–N": 2.092}, "band_gap_eV": {"HSE06": 2.516, "HSE06 with spin–orbit coupling": 2.517}, "standard_errors_of_the_random_cells_mean_eV": {"valence_edge": 0.007, "conduction_edge": 0.005, "gap": 0.012}, "small_cells_HSE06_valleys_above_its_own_conduction_edge_eV": {"Γ": [0.0], "U": [2.42, 2.39, 2.42], "K": [3.28], "M": [3.66, 3.71, 3.66]}, "small_cells_r2SCAN_splitting_of_top_two_valence_bands_by_strain_and_its_low_symmetry_eV": 0.085, "small_cells_own_highest_level_above_the_valence_edge_eV": 0.098, "structure_before_relaxing": {"cell_A": [[6.364, 0.0, 0.0], [-3.182, 5.511, 0.0], [0.0, 0.0, 10.697]], "symbols": ["In", "N", "Ga", "N", "Ga", "N", "Ga", "N", "Ga", "N", "Ga", "N", "Ga", "N", "Ga", "N", "In", "N", "Ga", "N", "Ga", "N", "Ga", "N", "Ga", "N", "In", "N", "Ga", "N", "Ga", "N"], "positions_A": [[0.0, 1.837, 1.337], [0.0, 1.837, 3.343], [1.591, 0.919, 4.011], [1.591, 0.919, 0.669], [0.0, 1.837, 6.686], [0.0, 1.837, 8.691], [1.591, 0.919, 9.36], [1.591, 0.919, 6.017], [-1.591, 4.593, 1.337], [-1.591, 4.593, 3.343], [0.0, 3.674, 4.011], [0.0, 3.674, 0.669], [-1.591, 4.593, 6.686], [-1.591, 4.593, 8.691], [0.0, 3.674, 9.36], [0.0, 3.674, 6.017], [3.182, 1.837, 1.337], [3.182, 1.837, 3.343], [4.773, 0.919, 4.011], [4.773, 0.919, 0.669], [3.182, 1.837, 6.686], [3.182, 1.837, 8.691], [4.773, 0.919, 9.36], [4.773, 0.919, 6.017], [1.591, 4.593, 1.337], [1.591, 4.593, 3.343], [3.182, 3.674, 4.011], [3.182, 3.674, 0.669], [1.591, 4.593, 6.686], [1.591, 4.593, 8.691], [3.182, 3.674, 9.36], [3.182, 3.674, 6.017]]}, "structure_after_relaxing": {"cell_A": [[6.364, 0.0, 0.0], [-3.182, 5.511, 0.0], [0.0, 0.0, 10.703]], "symbols": ["In", "N", "Ga", "N", "Ga", "N", "Ga", "N", "Ga", "N", "Ga", "N", "Ga", "N", "Ga", "N", "In", "N", "Ga", "N", "Ga", "N", "Ga", "N", "Ga", "N", "In", "N", "Ga", "N", "Ga", "N"], "positions_A": [[0.0, 1.831, 1.398], [0.0, 1.836, 3.53], [1.601, 0.894, 4.103], [1.576, 0.82, 0.508], [0.0, 1.843, 6.684], [0.0, 1.848, 8.648], [1.583, 0.909, 9.303], [1.594, 0.901, 6.061], [-1.578, 4.608, 1.277], [-1.497, 4.659, 3.253], [-0.0, 3.713, 4.037], [0.0, 3.76, 0.583], [-1.575, 4.587, 6.746], [-1.583, 4.582, 8.679], [-0.0, 3.677, 9.344], [-0.0, 3.688, 6.012], [3.182, 1.819, 1.348], [3.182, 1.734, 3.46], [4.763, 0.894, 4.103], [4.788, 0.82, 0.508], [3.182, 1.821, 6.741], [3.182, 1.839, 8.692], [4.781, 0.909, 9.303], [4.77, 0.901, 6.061], [1.578, 4.608, 1.277], [1.497, 4.659, 3.253], [3.182, 3.716, 4.077], [3.182, 3.776, 0.601], [1.575, 4.587, 6.746], [1.583, 4.582, 8.679], [3.182, 3.687, 9.339], [3.182, 3.674, 6.189]]}}, "second_layer": {"material": "In0.1875Al0.375Ga0.4375N", "cell": "one special quasirandom structure of 32 atoms", "unstrained_a_by_Vegards_law_A": 3.219, "mean_strain_in_plane_percent": -1.15, "strain_along_growth_axis_percent": 0.83, "mean_tensile_stress_in_plane_GPa": -4.8, "mean_bond_lengths_A": {"Al–N": 1.896, "Ga–N": 1.952, "In–N": 2.095}, "band_gap_eV": {"HSE06": 3.202, "HSE06 with spin–orbit coupling": 3.201}, "HSE06_valleys_above_conduction_edge_eV": {"Γ": [0.0], "U": [2.04, 2.04, 2.04], "K": [2.69], "M": [3.06, 3.0, 2.99]}, "r2SCAN_splitting_of_top_two_valence_bands_by_strain_and_the_cells_low_symmetry_eV": 0.043, "structure_before_relaxing": {"cell_A": [[6.364, 0.0, 0.0], [-3.182, 5.511, 0.0], [0.0, 0.0, 10.476]], "symbols": ["Ga", "N", "Ga", "N", "In", "N", "Al", "N", "Ga", "N", "Ga", "N", "Al", "N", "In", "N", "Al", "N", "In", "N", "Al", "N", "Ga", "N", "Al", "N", "Ga", "N", "Al", "N", "Ga", "N"], "positions_A": [[0.0, 1.837, 1.31], [0.0, 1.837, 3.274], [1.591, 0.919, 3.929], [1.591, 0.919, 0.655], [0.0, 1.837, 6.548], [0.0, 1.837, 8.512], [1.591, 0.919, 9.167], [1.591, 0.919, 5.893], [-1.591, 4.593, 1.31], [-1.591, 4.593, 3.274], [0.0, 3.674, 3.929], [0.0, 3.674, 0.655], [-1.591, 4.593, 6.548], [-1.591, 4.593, 8.512], [0.0, 3.674, 9.167], [0.0, 3.674, 5.893], [3.182, 1.837, 1.31], [3.182, 1.837, 3.274], [4.773, 0.919, 3.929], [4.773, 0.919, 0.655], [3.182, 1.837, 6.548], [3.182, 1.837, 8.512], [4.773, 0.919, 9.167], [4.773, 0.919, 5.893], [1.591, 4.593, 1.31], [1.591, 4.593, 3.274], [3.182, 3.674, 3.929], [3.182, 3.674, 0.655], [1.591, 4.593, 6.548], [1.591, 4.593, 8.512], [3.182, 3.674, 9.167], [3.182, 3.674, 5.893]]}, "structure_after_relaxing": {"cell_A": [[6.364, 0.0, 0.0], [-3.182, 5.511, 0.0], [0.0, 0.0, 10.491]], "symbols": ["Ga", "N", "Ga", "N", "In", "N", "Al", "N", "Ga", "N", "Ga", "N", "Al", "N", "In", "N", "Al", "N", "In", "N", "Al", "N", "Ga", "N", "Al", "N", "Ga", "N", "Al", "N", "Ga", "N"], "positions_A": [[0.026, 1.814, 1.303], [0.099, 1.88, 3.256], [1.624, 0.927, 3.909], [1.639, 0.905, 0.613], [0.027, 1.839, 6.593], [0.023, 1.716, 8.7], [1.593, 0.897, 9.198], [1.734, 0.862, 5.856], [-1.614, 4.592, 1.346], [-1.604, 4.59, 3.299], [0.023, 3.691, 3.902], [0.028, 3.698, 0.839], [-1.592, 4.614, 6.5], [-1.692, 4.7, 8.405], [-0.023, 3.723, 9.228], [0.009, 3.824, 5.879], [3.166, 1.843, 1.254], [3.085, 1.907, 3.129], [4.741, 0.92, 3.929], [4.732, 0.879, 0.714], [3.168, 1.834, 6.592], [3.129, 1.817, 8.518], [4.748, 0.894, 9.213], [4.64, 0.86, 6.033], [1.615, 4.572, 1.321], [1.622, 4.486, 3.189], [3.174, 3.655, 3.943], [3.155, 3.657, 0.638], [1.598, 4.597, 6.548], [1.677, 4.639, 8.425], [3.181, 3.688, 9.146], [3.181, 3.662, 5.942]]}}, "superlattice_before_relaxing": {"cell_A": [[6.364, 0.0, 0.0], [-3.182, 5.511, 0.0], [0.0, 0.0, 31.79]], "symbols": ["In", "N", "Ga", "N", "Ga", "N", "Ga", "N", "Ga", "N", "Ga", "N", "Ga", "N", "Ga", "N", "In", "N", "Ga", "N", "Ga", "N", "Ga", "N", "Ga", "N", "In", "N", "Ga", "N", "Ga", "N", "In", "N", "Ga", "N", "Ga", "N", "Ga", "N", "In", "N", "Ga", "N", "Ga", "N", "In", "N", "Ga", "N", "Ga", "N", "In", "N", "Al", "N", "Ga", "N", "Ga", "N", "Al", "N", "In", "N", "Al", "N", "In", "N", "Al", "N", "Ga", "N", "Al", "N", "Ga", "N", "Al", "N", "Ga", "N", "Ga", "N", "Ga", "N", "Ga", "N", "Ga", "N", "Al", "N", "In", "N", "Al", "N", "Ga", "N"], "positions_A": [[0.0, 1.831, 1.398], [0.0, 1.836, 3.53], [1.601, 0.894, 4.103], [1.576, 0.82, 0.508], [0.0, 1.843, 6.684], [0.0, 1.848, 8.648], [1.583, 0.909, 9.303], [1.594, 0.901, 6.061], [-1.578, 4.608, 1.277], [-1.497, 4.659, 3.253], [-0.0, 3.713, 4.037], [0.0, 3.76, 0.583], [-1.575, 4.587, 6.746], [-1.583, 4.582, 8.679], [-0.0, 3.677, 9.344], [0.0, 3.688, 6.012], [3.182, 1.819, 1.348], [3.182, 1.734, 3.46], [4.763, 0.894, 4.103], [4.788, 0.82, 0.508], [3.182, 1.821, 6.741], [3.182, 1.839, 8.692], [4.781, 0.909, 9.303], [4.77, 0.901, 6.061], [1.578, 4.608, 1.277], [1.497, 4.659, 3.253], [3.182, 3.716, 4.077], [3.182, 3.776, 0.601], [1.575, 4.587, 6.746], [1.583, 4.582, 8.679], [3.182, 3.687, 9.339], [3.182, 3.674, 6.189], [0.0, 1.831, 12.101], [0.0, 1.836, 14.233], [1.601, 0.894, 14.806], [1.576, 0.82, 11.211], [-1.578, 4.608, 11.979], [-1.497, 4.659, 13.956], [-0.0, 3.713, 14.74], [0.0, 3.76, 11.286], [3.182, 1.819, 12.05], [3.182, 1.734, 14.162], [4.763, 0.894, 14.806], [4.788, 0.82, 11.211], [1.578, 4.608, 11.979], [1.497, 4.659, 13.956], [3.182, 3.716, 14.78], [3.182, 3.776, 11.304], [0.026, 1.814, 17.357], [0.099, 1.88, 19.31], [1.624, 0.927, 19.963], [1.639, 0.905, 16.667], [0.027, 1.839, 22.647], [0.023, 1.716, 24.754], [1.593, 0.897, 25.252], [1.734, 0.862, 21.91], [-1.614, 4.592, 17.4], [-1.604, 4.59, 19.353], [0.023, 3.691, 19.956], [0.028, 3.698, 16.893], [-1.592, 4.614, 22.554], [-1.692, 4.7, 24.459], [-0.023, 3.723, 25.282], [0.009, 3.824, 21.933], [3.166, 1.843, 17.308], [3.085, 1.907, 19.183], [4.741, 0.92, 19.983], [4.732, 0.879, 16.768], [3.168, 1.834, 22.646], [3.129, 1.817, 24.572], [4.748, 0.894, 25.267], [4.64, 0.86, 22.087], [1.615, 4.572, 17.375], [1.622, 4.486, 19.243], [3.174, 3.655, 19.997], [3.155, 3.657, 16.692], [1.598, 4.597, 22.602], [1.677, 4.639, 24.479], [3.181, 3.688, 25.2], [3.181, 3.662, 21.996], [0.026, 1.814, 27.848], [0.099, 1.88, 29.801], [1.624, 0.927, 30.454], [1.639, 0.905, 27.158], [-1.614, 4.592, 27.891], [-1.604, 4.59, 29.843], [0.023, 3.691, 30.446], [0.028, 3.698, 27.384], [3.166, 1.843, 27.798], [3.085, 1.907, 29.674], [4.741, 0.92, 30.473], [4.732, 0.879, 27.259], [1.615, 4.572, 27.866], [1.622, 4.486, 29.733], [3.174, 3.655, 30.488], [3.155, 3.657, 27.183]]}, "superlattice_after_relaxing": {"cell_A": [[6.364, 0.0, 0.0], [-3.182, 5.511, 0.0], [0.0, 0.0, 31.79]], "symbols": ["In", "N", "Ga", "N", "Ga", "N", "Ga", "N", "Ga", "N", "Ga", "N", "Ga", "N", "Ga", "N", "In", "N", "Ga", "N", "Ga", "N", "Ga", "N", "Ga", "N", "In", "N", "Ga", "N", "Ga", "N", "In", "N", "Ga", "N", "Ga", "N", "Ga", "N", "In", "N", "Ga", "N", "Ga", "N", "In", "N", "Ga", "N", "Ga", "N", "In", "N", "Al", "N", "Ga", "N", "Ga", "N", "Al", "N", "In", "N", "Al", "N", "In", "N", "Al", "N", "Ga", "N", "Al", "N", "Ga", "N", "Al", "N", "Ga", "N", "Ga", "N", "Ga", "N", "Ga", "N", "Ga", "N", "Al", "N", "In", "N", "Al", "N", "Ga", "N"], "positions_A": [[0.045, 1.853, 1.438], [0.011, 1.826, 3.571], [1.605, 0.88, 4.142], [1.601, 0.823, 0.514], [0.001, 1.831, 6.709], [0.002, 1.839, 8.669], [1.585, 0.901, 9.317], [1.596, 0.887, 6.097], [-1.563, 4.604, 1.275], [-1.485, 4.651, 3.268], [0.001, 3.699, 4.078], [0.018, 3.765, 0.57], [-1.572, 4.577, 6.778], [-1.58, 4.575, 8.706], [0.003, 3.668, 9.356], [-0.001, 3.677, 6.049], [3.166, 1.836, 1.425], [3.182, 1.73, 3.526], [4.771, 0.879, 4.123], [4.794, 0.823, 0.711], [3.187, 1.809, 6.762], [3.184, 1.83, 8.713], [4.783, 0.9, 9.313], [4.774, 0.889, 6.085], [1.583, 4.584, 1.343], [1.503, 4.628, 3.311], [3.203, 3.714, 4.12], [3.185, 3.772, 0.616], [1.576, 4.578, 6.767], [1.584, 4.574, 8.698], [3.183, 3.679, 9.349], [3.186, 3.665, 6.227], [-0.0, 1.826, 12.102], [-0.002, 1.838, 14.235], [1.606, 0.897, 14.781], [1.578, 0.817, 11.223], [-1.574, 4.603, 11.976], [-1.49, 4.662, 13.946], [0.003, 3.719, 14.726], [0.004, 3.754, 11.296], [3.187, 1.815, 12.044], [3.191, 1.738, 14.155], [4.764, 0.895, 14.811], [4.791, 0.815, 11.217], [1.58, 4.606, 11.98], [1.497, 4.667, 13.951], [3.187, 3.725, 14.75], [3.184, 3.773, 11.313], [0.018, 1.859, 17.335], [0.091, 1.906, 19.286], [1.61, 0.931, 19.952], [1.627, 0.921, 16.729], [0.016, 1.836, 22.64], [0.014, 1.719, 24.737], [1.588, 0.902, 25.227], [1.718, 0.865, 21.891], [-1.581, 4.596, 17.404], [-1.598, 4.591, 19.348], [0.007, 3.696, 19.986], [0.032, 3.72, 16.695], [-1.609, 4.619, 22.541], [-1.706, 4.706, 24.434], [-0.031, 3.731, 25.24], [-0.004, 3.825, 21.941], [3.167, 1.844, 17.352], [3.083, 1.899, 19.209], [4.75, 0.922, 19.973], [4.74, 0.89, 16.785], [3.156, 1.839, 22.619], [3.119, 1.822, 24.536], [4.734, 0.899, 25.24], [4.631, 0.863, 22.069], [1.586, 4.58, 17.38], [1.582, 4.486, 19.239], [3.159, 3.662, 19.972], [3.154, 3.671, 16.861], [1.591, 4.602, 22.586], [1.674, 4.645, 24.453], [3.172, 3.689, 25.175], [3.168, 3.669, 21.968], [0.022, 1.818, 27.791], [0.101, 1.884, 29.722], [1.604, 0.919, 30.39], [1.642, 0.908, 27.122], [-1.612, 4.591, 27.845], [-1.595, 4.584, 29.785], [0.027, 3.68, 30.394], [0.027, 3.702, 27.33], [3.163, 1.844, 27.778], [3.091, 1.907, 29.66], [4.767, 0.916, 30.425], [4.724, 0.881, 27.221], [1.609, 4.573, 27.822], [1.618, 4.485, 29.68], [3.175, 3.678, 30.436], [3.151, 3.655, 27.148]]}, "run_times": ["r²SCAN+rVV10 relaxation of the 32-atom cell in our DFT code (32 atoms): 26 s on 16 vCPUs (AMD EPYC).", "HSE06 levels of the 32-atom cell in our DFT code (32 atoms): 38 s on 16 vCPUs (AMD EPYC).", "r²SCAN+rVV10 relaxation of a random cell of 256 atoms in our DFT code, 6 runs (256 atoms): 182 to 248 s each on 32 vCPUs (AMD EPYC, Intel Xeon).", "HSE06 levels of a random cell of 256 atoms in our DFT code, 6 runs (256 atoms): 16 to 20 s each on one H200."]}